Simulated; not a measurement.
{"formula": "Hf4RhZn3", "space_group": "P4/mmm", "property": "electric field gradients and quadrupole couplings", "method": {"name": "r²SCAN", "program": "dft", "known_error": "In our tests on 74 crystals, 83 quadrupole couplings of various elements lay typically 10% from the measured ones, and within 25% four times in five, though small ones can be far off."}, "notes": ["The gradients are for atoms at rest. Vzz is the tensor's principal value of largest size. A coupling is the size of eQVzz/h, for the isotope's tabulated quadrupole moment Q (Stone, IAEA, INDC(NDS)-0833, 2021). A site's number counts its element's sites in the structure's order.", "Spin–orbit coupling is left out, which can move the gradients at and beside Hf. In our tests it moved some heavy elements' by next to nothing, and Bi's in Bi₂Se₃ by over half."], "caution": "Some of these results are doubtful; see the notes after them.", "structure": {"cell": {"a": 3.297, "c": 12.907}, "sites": [["Hf", "2g", 0, 0, 0.1218], ["Hf", "2g", 0, 0, 0.3742], ["Rh", "1c", 0.5, 0.5, 0], ["Zn", "1d", 0.5, 0.5, 0.5], ["Zn", "2h", 0.5, 0.5, 0.2488]], "relaxed_in": "r²SCAN", "starting_structure": "a calculated one from the Alexandria database"}, "values": {"sites": {"Hf1": {"Vzz_1e21_V_per_m2": 0.77, "asymmetry": 0.0, "isotope": "177Hf", "quadrupole_coupling_size_MHz": 62.3, "highest_NQR_line_MHz": 13.4}, "Hf2": {"Vzz_1e21_V_per_m2": -2.02, "asymmetry": 0.0, "isotope": "177Hf", "quadrupole_coupling_size_MHz": 165, "highest_NQR_line_MHz": 35.4}, "Rh": {"Vzz_1e21_V_per_m2": -6.34, "asymmetry": 0.0}, "Zn1": {"Vzz_1e21_V_per_m2": 0.3, "asymmetry": 0.0, "Vzz_axis": "along c", "isotope": "67Zn", "quadrupole_coupling_size_MHz": 0.893, "highest_NQR_line_MHz": 0.268}, "Zn2": {"Vzz_1e21_V_per_m2": 0.94, "asymmetry": 0.0, "Vzz_axis": "along c", "isotope": "67Zn", "quadrupole_coupling_size_MHz": 2.77, "highest_NQR_line_MHz": 0.83}}}, "ground_state": {"method": "r²SCAN", "program": "dft", "energy_above_hull_meV_per_atom": 28, "magnetic_order": "none"}, "notes_on_the_results": {"notes": ["At Hf1, Hf2 and Rh, a coarser mesh of k-points may change the gradient by up to a quarter, or by 0.04 × 10²¹ V/m² where it is small."]}, "run_times": {"this_property": ["r²SCAN single point with electric field gradients (8 atoms, 2,888 k-points): 28 s on 16 vCPUs (AMD EPYC).", "r²SCAN single point with electric field gradients (8 atoms, 1,350 k-points): 57 s on 4 vCPUs (AMD EPYC).", "Together these used 11 vCPU-minutes."]}}